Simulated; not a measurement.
{"formula": "ZnMo2O4", "space_group": "Fd-3m", "property": "magnetic ground state among collinear orders", "method": {"name": "r²SCAN+U (U = 2.7 eV on Mo)", "program": "dft", "known_error": "On oxides and halides with a U in our tests, it told rightly whether a magnet has a net moment or is an antiferromagnet in 158 of 184, missed measured ordered moments by 0.3 μB on average, and gave an order to 10 of 11 that really have none. Its competing phases and elements may have used any of our builds. Put on one zero, their energies agreed within 0.13 meV per atom in nine of ten, but about one magnetic run in fifty ended in another state."}, "notes": ["The moments are spins alone, and a site's is that within a sphere whose radius is about 0.4 of its atom's shortest bond. That holds only a third to three quarters of a 4d or 5d ion's spin.", "The gap in r²SCAN+U may be too narrow, but a U on Mo or W can also open a gap in a crystal that is really a metal."], "caution": "Some of these results are doubtful; see the notes after them.", "structure": {"origin_choice": 2, "cell": {"a": 8.763}, "sites": [["Zn", "8a", 0.125, 0.125, 0.125], ["Mo", "16d", 0.5, 0.5, 0.5], ["O", "32e", 0.2558, 0.2558, 0.2558]], "relaxed_in": "r²SCAN+U (U = 2.7 eV on Mo)", "starting_structure": "a calculated one from the Alexandria database"}, "values": {"magnetic_order": "antiferromagnetic", "kind_of_order_is_decided_in_this_method": true, "net_moment_μB_per_formula_unit": 0.0, "site_moments_μB": {"Mo": [1.74, -1.74]}, "list_of_orders": [{"order": "the ground state's order (spins opposed in 2/3 of the Mo–Mo pairs at 3.13 Å and 1/3 at 5.41 Å)", "energy_meV_per_magnetic_atom": -189}, {"order": "spins opposed in 2/3 of the Mo–Mo pairs at 3.13 Å and 2/3 at 5.41 Å", "energy_meV_per_magnetic_atom": -185}, {"order": "spins opposed in half of the Mo–Mo pairs at 3.13 Å and half at 5.41 Å", "energy_meV_per_magnetic_atom": -140}, {"order": "spins opposed in 1/3 of the Mo–Mo pairs at 3.13 Å and 2/3 at 5.41 Å", "energy_meV_per_magnetic_atom": -97}, {"order": "parallel spins", "energy_meV_per_magnetic_atom": 0}]}, "ground_state": {"method": "r²SCAN+U", "program": "dft", "energy_above_hull_meV_per_atom": 0}, "notes_on_the_results": {"notes": ["By their coarse meshes of k-points, the list's energies can be several meV off.", "Spins are opposed in 2/3 of the Mo–Mo pairs at 3.10 Å. The spins form (210) layers 1.0 Å apart, two up and two down.", "This is the lowest state found from six collinear starts. The list's distances and energies, per Mo, are from rougher runs with fewer k-points, on the structure relaxed from parallel spins. With the two compared states relaxed and with the full k-points, this state lies 226 meV per Mo below parallel spins. The list leaves out the state without moments, which lies at +1709.", "In its magnetic order, a distortion strains the crystal by up to 0.9% and shifts atoms by up to 0.04 Å, which is averaged out in the structure that is given.", "A U works against bonds between atoms of Mo or W, and favours moments in their place. In our tests the U stretched the Mo–Mo pairs of four halides 0.6 to 0.7 Å beyond their measured lengths, which r²SCAN alone missed by 0.2 to 0.3. It stretched two other crystals' by 0.2, and left several as they were. In this crystal, atoms of Mo or W have moments, and their polyhedra share edges or faces. Not all such neighbours really bond. But if these do, their moments, their couplings and the gap may be false, and a form with shorter bonds may be more stable. An oxide may also seem much more stable than it is: of 36 with such moments, the U lowered the energy above the hull in 28, and by over 100 meV per atom in 11."]}}